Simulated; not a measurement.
{"formula": "Li2TiSiO5", "space_group": "P4/nmm", "property": "Seebeck coefficient against doping and temperature", "of": {"carriers": "holes"}, "method": {"name": "Boltzmann equation at a constant relaxation time, on r²SCAN's bands with spin–orbit coupling", "program": "The DFT code and BoltzTraP2 26.3.1", "known_error": "In our only tests with gaps over 1 eV in r²SCAN, on three oxides and TiCoSb, whose gaps reach 2.2 eV, it fell short of all 14 measured coefficients, typically by a third."}, "notes": ["BoltzTraP2 interpolated the bands from 64 k-points that symmetry leaves distinct, and misses further points near the edges by about 1 meV.", "Each mass is that of one parabolic band with as many holes and the same conductivity or Seebeck coefficient.", "The values without an axis are for grains of all orientations side by side.", "While one sign of carrier conducts, the coefficient depends on how the relaxation time changes with energy, and not on its length. The second set of values has scattering in proportion to the density of states, which in doped crystals missed measurements by more, nearly always falling short, and sometimes had the wrong sign.", "Doping only moves the Fermi level in the static crystal's bands, which is crude at 10²¹ per cm³. Phonon drag and polarons are left out, and whether the crystal can be so doped or so heated isn't calculated.", "The remaining notes are on the crystal's structure and ground state.", "In a wide-gap oxide of Ti, V, Nb, Ta, Mo or W, the gap in r²SCAN is typically 0 to 15% below the measured edge of absorption, by our tests."], "caution": "Some of these results are doubtful; see the notes after them.", "structure": {"origin_choice": 2, "cell": {"a": 6.426, "c": 4.394}, "sites": [["Li", "4d", 0, 0, 0], ["Ti", "2c", 0.25, 0.25, 0.4035], ["Si", "2b", 0.75, 0.25, 0.5], ["O", "2c", 0.25, 0.25, 0.792], ["O", "8i", 0.25, 0.5449, 0.2824]], "relaxed_in": "r²SCAN", "starting_structure": "a calculated one from the Materials Project"}, "values": {"net_doping_per_cm3": [1e+18, 1e+19, 1e+20, 1e+21], "seebeck_coefficient_microvolt_per_K": {"300 K": [560, 363, 176, 54], "600 K": [657, 460, 267, 114], "900 K": [726, 528, 333, 164]}, "seebeck_coefficient_with_scattering_by_density_of_states_microvolt_per_K": {"300 K": [505, 310, 131, 11], "600 K": [593, 395, 202, 39], "900 K": [647, 449, 254, 77]}, "seebeck_coefficient_by_axis_microvolt_per_K": {"a": {"300 K": [561, 364, 178, 58], "600 K": [662, 464, 271, 119], "900 K": [730, 532, 337, 166]}, "c": {"300 K": [553, 356, 168, 32], "600 K": [636, 438, 243, 79], "900 K": [702, 504, 310, 148]}}, "conductivity_over_relaxation_time_1e18_per_ohm_m_s": {"300 K": [0.017, 0.17, 1.7, 14], "600 K": [0.016, 0.15, 1.5, 13], "900 K": [0.013, 0.13, 1.3, 11]}, "conductivity_over_relaxation_time_by_axis_1e18_per_ohm_m_s": {"a": {"300 K": [0.021, 0.21, 2.1, 18], "600 K": [0.019, 0.19, 1.9, 16], "900 K": [0.017, 0.17, 1.6, 14]}, "c": {"300 K": [0.0094, 0.093, 0.9, 5.9], "600 K": [0.0076, 0.075, 0.72, 4.8], "900 K": [0.0057, 0.057, 0.55, 4.1]}}, "fermi_level_below_the_valence_band_top_eV": {"300 K": [-0.1, -0.04, 0.03, 0.19], "600 K": [-0.27, -0.15, -0.02, 0.16], "900 K": [-0.46, -0.28, -0.1, 0.12]}, "conductivity_mass_in_electron_masses": {"300 K": [1.6, 1.6, 1.7, 2.0], "600 K": [1.8, 1.8, 1.9, 2.3], "900 K": [2.2, 2.2, 2.2, 2.6]}, "seebeck_mass_in_electron_masses": {"300 K": [1.7, 1.7, 1.7, 1.8], "600 K": [1.8, 1.8, 1.8, 2.1], "900 K": [2.0, 2.0, 2.1, 2.3]}, "highest_power_factor_over_relaxation_time_1e10_W_per_m_K2_s": {"300 K": 5.5, "600 K": 16, "900 K": 29}, "doping_at_that_power_factor_per_cm3": {"300 K": 2e+20, "600 K": 1e+21, "900 K": 1e+21}, "seebeck_coefficient_at_that_power_factor_microvolt_per_K": {"300 K": 136, "600 K": 114, "900 K": 164}, "gap_of_these_bands_eV": 3.84}, "ground_state": {"method": "r²SCAN", "program": "dft", "energy_above_hull_meV_per_atom": 0, "magnetic_order": "none"}, "notes_on_the_results": {"notes": ["The bands have a gap of 3.84 eV, against a gap of 3.84 eV without spin–orbit coupling.", "Within 0.3 eV of their top, the valence bands have maxima at Γ (one valley).", "The highest power factor is sought among the dopings of 10¹⁷ to 10²¹ per cm³ that give the coefficient the carriers' own sign, and leave the Fermi level within 0.5 eV of the gap. At 600 and 900 K it is still rising at one of those limits."]}, "run_times": {"this_property": ["r²SCAN+SOC single point with band energies, 2 runs (18 atoms, 48 k-points): 7 s (bands at 33 k-points) and 15 s (bands at 71 k-points) on 16 vCPUs.", "BoltzTraP2, band interpolation and Boltzmann transport (18 atoms, 13 bands, 64 irreducible k-points): 5 s on 4 vCPUs (AMD EPYC).", "BoltzTraP2, band interpolation and search for valleys (18 atoms, 13 bands, 64 irreducible k-points): 2 s on 4 vCPUs (AMD EPYC).", "Together these used 6.3 vCPU-minutes."]}}